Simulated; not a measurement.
{"formula": "Ho3Ag4Sn4", "space_group": "Immm", "property": "plasma frequency and Fermi velocity", "method": {"name": "r²SCAN", "program": "Our DFT code and BoltzTraP2 26.3.1", "known_error": "In our tests on 28 metals, its plasma frequencies missed the measured ones by 13% in the median and were mostly too high, most of all in the magnets Fe and FeSn, at 1.7 and 2.6 times the measured."}, "notes": ["BoltzTraP2 interpolated the bands from 408 irreducible k-points. The sums over the Fermi surface are at 300 K, without spin–orbit coupling. The plasma frequency is Drude's, unscreened. All electrons are taken to have one mean free path λ, which isn't calculated. Correlations that make electrons heavier are left out.", "The remaining notes are on the crystal's structure and ground state.", "Ho is calculated as trivalent, with its 4f electrons held in the core, so their moment and levels are left out. Its PAW file is pslibrary's, regenerated with an added f projector that was set by agreement with VASP.", "r²SCAN puts grey tin, the reference for Sn, about 0.1 eV per atom too far below white tin, the metal (against the real difference in Mehl et al., arXiv:2010.07168). So a metal's formation energy can be about 0.1 eV too high for each Sn atom, as our fit to measured intermetallics also finds, with a wide scatter. That changes its energy above the hull only where elemental Sn is a competing phase.", "The ground state's values with spin–orbit coupling are our DFT code's without it, plus the changes that VASP finds in r²SCAN, since our DFT code can't add it with our PAW files that hold 4f electrons in the core."], "values": {"plasma_frequency_eV": 2.98, "rms_fermi_velocity_1e5_m_per_s": 6.15, "resistivity_times_mean_free_path_1e-16_ohm_m2": 37.1, "lowest_plasma_frequency_eV": 2.16, "highest_plasma_frequency_eV": 3.7, "resistivity_times_mean_free_path_along_best_axis_1e-16_ohm_m2": 26.7, "resistivity_times_mean_free_path_along_worst_axis_1e-16_ohm_m2": 65.5}, "structure": {"cell": {"a": 4.536, "b": 7.322, "c": 15.165}, "sites": [["Ho", "2a", 0, 0, 0], ["Ho", "4j", 0.5, 0, 0.3715], ["Ag", "8l", 0, 0.3013, 0.3281], ["Sn", "4h", 0, 0.1958, 0.5], ["Sn", "4i", 0, 0, 0.2142]], "relaxed_in": "r²SCAN", "starting_structure": "a calculated one from the Materials Project"}, "ground_state": {"method": "r²SCAN", "program": "our DFT code", "energy_above_hull_meV_per_atom": 17, "magnetic_order_without_4f_moments": "none"}, "notes_on_the_results": {"notes": ["The plasma frequency is 3.70 eV along a, 2.88 along b and 2.16 along c, with a root mean square of 2.98. On their own k-mesh, these sums have 0.21 states per eV and atom at the Fermi level.", "The resistivity times λ is 26.7 × 10⁻¹⁶ Ω m² along a, 35.7 along b and 65.5 along c, with a harmonic mean of 37.1."]}, "run_times": {"this_property": ["Our DFT code, r²SCAN single point with band energies, 5 runs (11 atoms, 192 k-points): from 12 s (bands at 65 k-points) to 34 s (bands at 320 k-points) on 16 vCPUs (AMD EPYC), summing to 1.8 min.", "BoltzTraP2, band interpolation and Boltzmann transport, 3 runs (11 atoms, 4 bands): from 4 s (65 irreducible k-points) to 5 s (408 irreducible k-points) on 4 vCPUs (AMD EPYC), summing to 13 s.", "Together these used 30 vCPU-minutes."]}}